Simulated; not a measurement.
{"formula": "Sc2Si2O7", "space_group": "C2/m", "property": "point defect", "of": {"defect": "Co on Sc's site"}, "method": {"name": "r²SCAN supercell at one k-point, searched from several starting structures in PBEsol, relaxed in VASP, given its energies by single points in our DFT code, corrected for its size, and set against HSE06's band edges", "program": "VASP 6.6.1 for the supercells' structures, with our DFT code for their energies, our DFT code for the band edges and the permittivity, our DFT code for the search for higher spins, and pydefect 0.10.1 for the correction", "known_error": "Twenty-nine levels of Ti to Cu, nearly all in tetrahedral semiconductors, were 0.2 eV from measured ones on average, but both in gaps of over 3.5 eV were 0.8 too high; formation energies were 0.5 eV off for Schottky and Frenkel pairs, nearly all in halides, and a like calculation of neutral oxygen vacancies was 0.8 eV off. All those tests but the oxygen vacancies' had VASP's energies for the supercells, and not our DFT code's. For those energies the cells weren't relaxed again in our DFT code, which would usually change the energies only slightly. A capture's relaxation and emission peak are more sensitive to that."}, "notes": ["Charges from +4 to −2 were calculated, in a supercell of 88 atoms whose images lie 10.2 Å apart. There, at one mean-value k-point, away from Γ, VASP relaxed 37 defect structures with PBEsol, and then, with r²SCAN, the best at each charge that the defect held. A relaxation stops, often at its first step in the second functional, once it is predicted to gain under 4 meV more in the first or 8 meV in the second, and that gain is counted. One that runs out of steps may have up to 50 meV left. The size correction (after Kumagai and Oba) uses a static permittivity of 8.6 to 11.3 by axis.", "The remaining notes are on the crystal's structure and ground state.", "The gap in r²SCAN is typically 20 to 30% too narrow, by our tests."], "caution": "Some of these results are doubtful; see the notes after them.", "values": {"host_band_gap_eV": 6.39, "stable_charges": null, "transition_levels": [{"charges": "+3/+2", "above_valence_band_eV": null, "below_conduction_band_eV": null}, {"charges": "+2/+1", "above_valence_band_eV": null, "below_conduction_band_eV": null}, {"charges": "+1/0", "above_valence_band_eV": 1.05, "below_conduction_band_eV": 5.34}, {"charges": "0/-1", "above_valence_band_eV": 2.69, "below_conduction_band_eV": 3.7}, {"charges": "-1/-2", "above_valence_band_eV": 5.9, "below_conduction_band_eV": 0.49}], "formation_energy_with_fermi_level_at_valence_band_top_eV": {"+3": -0.04, "+2": null, "+1": 0.31, "0": 1.35, "-1": 4.05, "-2": 9.95}, "formation_energy_with_fermi_level_in_mid_gap_eV": 0.85, "growth_for_these_energies": {"favours_the_defect": "most", "chemical_potentials_from_elements_at_0_K_eV": {"Co": -1.72, "Sc": -8.21}, "in_equilibrium_with": ["O₂ gas at 1000 K and 1 bar", "solid SiO₂ from the Materials Project", "solid Co₃O₄ from the Materials Project"]}, "unpaired_electrons": {"+3": 1, "+2": 2, "+1": 5, "0": 4, "-1": 3, "-2": 2}, "capture_of_a_carrier": {"charge_before": 0, "captures": "electron", "zero_phonon_line_eV": 3.7, "relaxation_energy_eV": 0.97, "mean_phonon_energy_meV": 83, "huang_rhys_factor": 11.7, "classical_barrier_to_nonradiative_capture_eV": 1.92, "emission_peak_if_radiative_eV": 2.73, "emission_width_at_300_K_eV": 0.7}}, "structure": {"cell": {"a": 6.514, "b": 8.5, "c": 4.688, "beta": 102.81}, "sites": [["Sc", "4g", 0, 0.3097, 0], ["Si", "4i", 0.2239, 0, 0.408], ["O", "2c", 0, 0, 0.5], ["O", "4i", 0.3939, 0, 0.7204], ["O", "8j", 0.2359, 0.1575, 0.2131]], "relaxed_in": "r²SCAN", "starting_structure": "a measured one from the Crystallography Open Database"}, "ground_state": {"method": "r²SCAN", "program": "our DFT code", "energy_above_hull_meV_per_atom": 0, "magnetic_order": "none"}, "notes_on_the_results": {"notes": ["Aligned by the mean electrostatic potential, HSE06's valence-band top lies 0.80 eV below r²SCAN's, and its conduction-band bottom 0.61 eV above r²SCAN's, whose gap is 4.98 eV with the supercell's settings. Unless it is said below, a deep level stays put while those edges move, so its depth changes by that edge's shift.", "The formation energies and levels are from single points in our DFT code with r²SCAN, at the same k-point, on the structures that VASP relaxed: the perfect cell's and the defect's at charges of +4, +3, +2, +1, 0, −1 and −2. The elements' energies are our DFT code's too, as the chemical potentials are. The structures, the spins, the orbitals that decide which states count and the relaxation that follows a capture are VASP's. So are r²SCAN's own gap and band edges above, and the energy by which the perfect crystal traps a carrier, which therefore compares only roughly with the energies here.", "At a charge of 0, with four unpaired electrons and 80% of the atoms' spin on one Co, it has 6 O at 1.93 to 2.29 Å, where Sc had 6 O at 2.09 to 2.19 Å. At a charge of −1, with three unpaired electrons and 93% of the atoms' spin on one Co, it has 6 O at 2.05 to 2.37 Å, where Sc had 6 O at 2.09 to 2.19 Å. At a charge of +1, with five unpaired electrons and 67% of the atoms' spin on one Co, it has 6 O at 1.95 to 2.10 Å, where Sc had 6 O at 2.09 to 2.19 Å. At a charge of +2, with two unpaired electrons and 52% of the atoms' spin on one Co, it has 6 O at 1.88 to 1.96 Å, where Sc had 6 O at 2.09 to 2.19 Å. At a charge of −2, with two unpaired electrons and 89% of the atoms' spin on one Co, it has 6 O at 2.12 to 2.56 Å, where Sc had 6 O at 2.09 to 2.19 Å.", "Where a closed shell's last filled and first empty orbitals lay close in energy and were at least partly localised, our DFT code relaxed it in r²SCAN both without spin and as a triplet. For the charge of +4, where they lay 0.01 eV apart, the triplet was then relaxed in VASP too, and there it lies 0.28 eV lower than the closed shell, and so takes its place. No state with opposed spins and no net moment was sought.", "At a charge of 0 the defect can capture an electron from the conduction-band bottom, which frees 3.70 eV. The atoms then move, by 1.7 amu^½ Å in mass-weighted distance, and give 0.97 eV to phonons, so the emission peaks at 2.73 eV. Of that relaxation, 0.38 eV is the correction for the cell's size, mostly for the ions' polarisation beyond it. The motion and its forces are only those within the cell. By the forces that set off that motion, the phonons' mean energy is 83 meV, and so the Huang–Rhys factor is 12. That makes the band 0.67 eV wide at half its height in the cold, and 0.70 eV at 300 K. The two states' parabolas cross 1.9 eV up, which is the classical barrier to capture without light. Any error in HSE06's gap passes into these energies. Stiff modes rule the phonons' mean energy, so the Huang–Rhys factor is a lower bound. This isn't the light of a transition within Co's own d or f shells, which wasn't calculated. The electron is taken from its band's edge, though by this method it first traps itself in this crystal, by 0.48 eV, which would lower the zero-phonon line by as much. In our tests in GaN, this method's emission peaks were 0.15 to 0.9 eV too low.", "At a charge of −2 at least one starting structure didn't settle, or rearranged the whole cell, and is left out. Where Co has a partly filled d or f shell, its levels are less sure, since r²SCAN misplaces such a shell.", "This method gives each carrier all of its band edge's move from r²SCAN to HSE06, or none of it, though a carrier may really take a part. Carriers that several atoms near the defect share are given none, which may leave the calculated state too low at a charge of +4, +3, +2 and +1. So the energy at a charge of +4 or +2 turns on that, and isn't settled. That leaves the list of stable charges and the levels (+3/+2) and (+2/+1) unsettled.", "These numbers aren't settled, and are only for information. The charges that came out stable are +3, +2, +1, 0, −1 and −2. Counted from the valence-band top, the runs put the level (+3/+2) at 0.14 eV and the level (+2/+1) at 0.21 eV.", "O₂ is taken as no richer than at 1000 K and 1 bar, and all else is at 0 K. With the Fermi level near enough to the valence-band top, or less than 2.34 eV below the conduction-band bottom, its energy may be below zero, and if so it would form until it had pushed the Fermi level back.", "The level (−1/−2) lies inside r²SCAN's own conduction band, and would leave the gap if it moved with that edge to HSE06's. By this method, the last hole at a charge of +3 and +2 is bound hardly more deeply, if at all, than one that traps itself in the perfect crystal, which gains 0.85 eV with its self-interaction avoided. So it may belong or pass to the host, and those charges may not be stable. By this method, the last electron at a charge of −2 is bound hardly more deeply, if at all, than one that traps itself in the perfect crystal, which gains 0.48 eV with its self-interaction avoided. So it may belong or pass to the host, and that charge may not be stable. Its structure at a charge of +3 isn't described here, and may differ by bonds that are broken or made. An electron that might trap itself beside it wasn't sought. Only the nearest neighbours are listed, so longer bonds may be left out. HSE06 often makes so wide a gap too narrow, by a few tenths of an eV or, in the widest, by over 2 eV, so levels may lie further from one edge or both than is given, and one just inside the true gap may be missed. The edges' error also passes into the formation energies of charged states, and of those with a shallow or localised carrier.", "At one or more charges, the potentials at the distant atoms, on which the correction for the supercell's size is aligned, disagree among themselves. So that correction is unusually uncertain there, and the values that it's likeliest to spoil aren't given."]}, "run_times": {"this_property": ["Our DFT code, r²SCAN single point, 9 runs: from 6 s (11 atoms, 80 k-points) to 63 s (88 atoms, 1 k-point, spin-polarised, charged cell) on 4 vCPUs, summing to 6.4 min.", "Our DFT code, HSE06 single point with band energies (11 atoms, 48 k-points, bands at 2 k-points): 16 s on 16 vCPUs (AMD EPYC).", "Our DFT code, r²SCAN single point with band energies (11 atoms, 144 k-points, bands at 4 k-points): 8 s on 4 vCPUs (AMD EPYC).", "Our DFT code, r²SCAN DFPT Γ-point phonons, permittivity and Born charges with their ground state (11 atoms, 80 k-points, further k-points of its own for the field's response): 67 s on 16 vCPUs (Intel Xeon).", "pydefect, finite-size charge corrections, 47 runs: 2 to 3 s each on 4 vCPUs, summing to 1.8 min.", "Our DFT code, r²SCAN relaxation of a supercell's atoms, to compare its spins, 2 runs (88 atoms, 1 k-point): 2.6 min (3 steps) and 11 min (spin-polarised, 5 steps) on 4 vCPUs (Intel Xeon).", "Its runs, timed or not, include those on the perfect crystal, and any on an element, but not those behind its hull of competing phases."]}}